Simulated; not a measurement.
{"step": "O–H → H on another O, sought towards the channel's middle, in a cell of charge +1", "site": "one of the stack's own O atoms", "place": "5.1 Å into the amorphous Al₂O₃ from interface 2, amorphous InGaZn₄O₇ over amorphous Al₂O₃", "stack": "amorphous Al₂O₃ on amorphous InGaZn₄O₇", "series": ["a proton's hop in amorphous Al₂O₃, towards the channel's middle, in a stack of amorphous Al₂O₃ on amorphous InGaZn₄O₇, by its depth at interface 2, amorphous InGaZn₄O₇ over amorphous Al₂O₃"], "model": "The clean cell has 273 atoms and is 11.0 × 11.0 Å in the plane. It repeats 14 Å of amorphous InGaZn₄O₇ and 11 Å of amorphous Al₂O₃, with no vacuum. The periodic stack has 14 Å of amorphous InGaZn₄O₇ and 11 Å of amorphous Al₂O₃, with two abrupt interfaces and no hydrogen. Both glasses were melted and quenched together, with walls to keep their cations from mixing, on the learned potential NEP89, and then annealed on the learned potential PET-MAD, while a restraint kept the layers from polarising along the normal. This one was chosen from 10 that r²SCAN relaxed, by their energies, gaps, built-in fields and odd coordinations. r²SCAN aged it by keeping whichever of 490 local disturbances lowered it, and relaxed its atoms and its period at a fixed area. The disorder of so small a cell leaves a built-in field of about 0.6 V/nm in the amorphous Al₂O₃, in r²SCAN. It is one model of many possible local structures.", "method": "Plane-wave PAW DFT in our DFT code, with waves that fade out about a cutoff of 510 eV and end at 561, the one k-point (¼, ¼, ¼) and 0.01 eV of Gaussian smearing. A model of springs sketched routes for this step, with its possible partners and the sides from which they meet. A learned potential followed those, and proposed 3 routes. The meta-GGA r²SCAN took a single point at each one's top, and relaxed the ends of each, with all atoms free in a fixed lattice. It ran a climbing-image nudged elastic band of five inner images on 1 of them. The screened hybrid HSE06 then relaxed that route's ends and band again. The values in the double range-separated hybrid HISS are single points on HSE06's structures. A charge's periodic images are removed by this study's own solution of Komsa and Pasquarello's model for layered dielectrics. A band edge is the bulk's in the same functional, lined up by the potential in its layer. Every functional's start, top and end were solved with a search for lower electronic states. This is one step at one site of one model, and another mechanism can be lower. The energies have no vibrations, tunnelling or temperature.", "known_errors": "Against 10 measured activation energies of H₂'s reaction with dangling bonds and of the H's loss, with zero-point terms, HSE06 was 0.35 eV off on average (16% of their size). That missed our marks, but beat predicting no change between like cases. The others' mean misses were: HISS 0.36 eV (17%), r²SCAN 0.39 eV (18%). At the Si and Ge of a channel, its barriers counted from H₂ in the gas were on average 0.33 eV too low (21%), and its energies to free an H atom 0.48 eV too high (18%). Some of the measured barriers count from H₂ dissolved in the oxide, which could move that first error by 0.1 eV (6%) either way. Those are all in Si, SiGe, SiC or SiO₂, and no other material's, passivant's or step's energy was checked. In 162 cases drawn at random, a wider search from another seed found a top over 0.1 eV lower in r²SCAN for 11, by up to 1.05 eV (65% of its barrier). In 124 cases, VASP's r²SCAN barrier on the same structures differed by 0.01 eV on average (0.9%).", "notes": ["In r²SCAN another route's end, with the products placed otherwise, lies 0.19 eV under this one's, so the barrier from there is that much higher."], "conventions": "The reaction energy is the end's less the start's. Each is this route's own local minimum, with the reactants or the products side by side, and their lowest form can lie well under it. Atoms keep their numbers in the clean stack, but for added ones and the site's own H, which follow those, and z runs across the layers. Each near atom is given in one periodic image, so a bond may cross the cell's edge. An IAO charge is an atom's charge in our DFT code's intrinsic atomic orbitals. This thin cell's gap is wider than the bulk's, so it can hold a carrier on atoms that it would leave in a thick layer.", "bonds_in_HSE06": {"broken": ["O210–H274"], "formed": ["O100–H274", "Al173–O201"]}, "barrier_eV": {"HSE06": 1.61, "HISS": 1.69, "r²SCAN": 1.6}, "reverse_barrier_eV": {"HSE06": 0.63, "HISS": 0.71, "r²SCAN": 0.62}, "reaction_energy_eV": {"HSE06": 0.97, "HISS": 0.98, "r²SCAN": 0.99}, "agreement_of_the_functionals": {"spread_of_the_barrier": "0.09 eV, or 6% of HSE06's barrier", "all_give_the_reaction_energy_one_sign": true}, "paths": {"HSE06": {"distance_along_it_angstrom": [0.0, 0.57, 1.14, 1.79, 2.17, 2.58, 3.01], "uncorrected_energy_eV": [0.0, 0.22, 0.89, 1.61, 1.26, 1.02, 0.97], "lengths_angstrom": {"O100–H274": [2.83, 2.5, 1.92, 1.24, 1.0, 0.97, 0.97], "Al173–O201": [2.67, 2.54, 2.52, 2.5, 2.46, 2.37, 2.19], "O210–H274": [0.99, 0.97, 0.97, 1.16, 1.53, 1.88, 2.11]}}, "r²SCAN": {"distance_along_it_angstrom": [0.0, 0.58, 1.16, 1.79, 2.19, 2.62, 2.99], "uncorrected_energy_eV": [0.0, 0.23, 0.92, 1.6, 1.25, 1.02, 0.99], "lengths_angstrom": {"O100–H274": [2.85, 2.49, 1.92, 1.25, 1.01, 0.98, 0.97], "Al173–O201": [2.7, 2.57, 2.55, 2.53, 2.49, 2.37, 2.21], "O210–H274": [0.99, 0.97, 0.97, 1.17, 1.56, 1.93, 2.11]}}}, "hydrogen's_vibrations_in_r²SCAN": {"moving_atoms_with_all_others_held": ["H274"], "harmonic_modes_per_cm": {"start": [857, 1141, 3080], "top": ["1042i", 1567, 1700], "end": [651, 1125, 3499]}, "zero_point_energy_to_add_eV": {"barrier": {"H": -0.112, "D": -0.079}, "reverse_barrier": {"H": -0.125, "D": -0.088}, "reaction_energy": {"H": 0.012, "D": 0.009}}}, "rates": {"about": "Estimates as (kT/h) exp(−barrier/kT), with any zero-point term above, and with no entropy or tunnelling. They are for atoms that already lie as at that end, so the supply of a reactant isn't in them. A barrier under 0.15 eV has none, nor has a path with no top between its ends, or an end that is held or that lies over a dip. The isotope ratio is from the harmonic partition functions of the modes above. An error of 0.1 eV is a factor of 18 at 125 °C, and of 6 at 400 °C.", "forward at 125 °C": {"log10_per_second": {"HSE06": -6.0, "HISS": -7.1, "r²SCAN": -5.9}, "spread_in_decades": 1.2, "rate_over_that_with_D_for_every_moving_H": 2.8}, "forward at 400 °C": {"log10_per_second": {"HSE06": 1.9, "HISS": 1.3, "r²SCAN": 2.0}, "spread_in_decades": 0.7, "rate_over_that_with_D_for_every_moving_H": 2.0}, "reverse at 125 °C": {"log10_per_second": {"HSE06": 6.5, "HISS": 5.5, "r²SCAN": 6.7}, "spread_in_decades": 1.2, "rate_over_that_with_D_for_every_moving_H": 3.3}, "reverse at 400 °C": {"log10_per_second": {"HSE06": 9.4, "HISS": 8.8, "r²SCAN": 9.4}, "spread_in_decades": 0.6, "rate_over_that_with_D_for_every_moving_H": 2.2}}, "electrons_in_HSE06": {"gap of amorphous InGaZn₄O₇, eV": 2.47, "start": {"iao_charges": {"H274": 0.4, "O100": -0.88, "O210": -0.76}}, "top": {"iao_charges": {"H274": 0.38, "O100": -0.83, "O210": -0.83}}, "end": {"iao_charges": {"H274": 0.38, "O100": -0.72, "O210": -0.91}}}, "ends_in_HSE06": {"start": [{"atom": "H274", "bonds_angstrom": {"O210": 0.987}}, {"atom": "O100", "bonds_angstrom": {"Al169": 1.778, "Al151": 1.83, "Al165": 1.863}, "bond_angles_degrees": [104.1, 107.3, 141.4]}, {"atom": "O210", "bonds_angstrom": {"H274": 0.987, "Al155": 1.774, "Al165": 2.025, "Al151": 2.096}, "bond_angles_degrees": [89.5, 89.9, 103.9, 112.7, 126.1, 134.7]}], "end": [{"atom": "H274", "bonds_angstrom": {"O100": 0.97}}, {"atom": "O100", "bonds_angstrom": {"H274": 0.97, "Al169": 1.807, "Al151": 2.099, "Al165": 2.137}, "bond_angles_degrees": [81.6, 88.6, 90.6, 91.8, 109.3, 159.0]}, {"atom": "O210", "bonds_angstrom": {"Al155": 1.731, "Al165": 1.77, "Al151": 1.821}, "bond_angles_degrees": [94.2, 114.0, 144.8]}]}, "near_atoms_in_HSE06_angstrom": {"start": {"H274": [1.04, 0.28, -1.07], "O210": [0.26, 0.86, -0.89], "O100": [-1.09, -0.31, 0.69], "Al165": [-0.42, 1.41, 0.94], "Al151": [-1.38, -0.43, -1.11], "O198": [1.26, -1.07, 1.7], "Al169": [-0.57, -1.29, 2.08], "O206": [-0.34, -1.38, -2.17], "Al195": [2.09, -1.62, 0.22], "O107": [1.01, 1.62, 1.97], "Al155": [0.56, 2.56, -1.27], "O207": [2.58, -0.59, -1.12], "O266": [1.05, -2.93, -0.3], "O209": [-1.69, 0.7, -2.54], "O201": [-0.28, 3.05, 0.16], "O254": [-1.81, 1.9, 1.87], "O218": [2.27, 2.5, -1.04], "O225": [-3.07, -1.27, -1.18], "O233": [-3.61, 1.21, -0.01], "O129": [-1.91, -2.55, 2.12], "Al147": [3.61, 1.06, -0.86], "O135": [-2.91, -0.11, 2.98], "Al173": [1.25, 3.37, 2.32], "O270": [0.01, 3.5, -2.62]}, "top, those over 0.1 Å from the start": {"H274": [0.0, 0.0, 0.0], "O210": [0.03, 0.91, -0.72], "O100": [-0.94, -0.45, 0.68], "Al165": [-0.43, 1.57, 0.98], "Al151": [-1.44, -0.4, -1.2], "Al169": [-0.48, -1.36, 2.13], "O207": [2.68, -0.66, -1.13], "O201": [-0.14, 3.19, 0.23]}, "end, those over 0.1 Å from the start": {"H274": [-0.05, -0.7, 0.38], "O210": [-0.24, 1.07, -0.75], "O100": [-0.92, -0.53, 0.76], "Al165": [-0.39, 1.53, 0.96], "Al151": [-1.39, -0.24, -1.27], "Al169": [-0.5, -1.4, 2.28], "O207": [2.68, -0.65, -1.12], "O209": [-1.68, 0.73, -2.76], "O201": [0.02, 3.26, 0.37], "O129": [-1.89, -2.57, 2.22], "O135": [-2.81, -0.1, 2.9], "Al173": [1.2, 3.4, 2.21]}}, "run_times": ["r²SCAN relaxation in our DFT code (273 atoms): 41 s on 16 vCPUs (AMD EPYC).", "r²SCAN single point with a search for lower states in our DFT code, 4 runs (273 to 274 atoms): 156 to 223 s each on 16 vCPUs (AMD EPYC).", "sketches of the reaction's routes from a model of springs: 3 s on 2 vCPUs (AMD EPYC).", "searches for saddles and their ends with a learned potential, and not DFT (274 atoms): 21 s on one shared H100.", "r²SCAN single point in our DFT code, 3 runs (274 atoms): 57 to 65 s each on 16 vCPUs (AMD EPYC, Intel Xeon).", "r²SCAN relaxation of a reaction's end in our DFT code, 6 runs (274 atoms): 100 to 166 s each on 16 vCPUs (AMD EPYC).", "r²SCAN elastic band in our DFT code (274 atoms): 800 s on 16 vCPUs (AMD EPYC).", "HSE06 relaxation in our DFT code (273 atoms): 400 s on 16 vCPUs (AMD EPYC).", "HSE06 single point with a search for lower states in our DFT code (273 atoms): 607 s on 32 vCPUs (AMD EPYC).", "HSE06 relaxation of a reaction's end in our DFT code, 2 runs (274 atoms): 14 to 16 s each on one H200.", "HSE06 elastic band in our DFT code (274 atoms): 84 s on one H100.", "HSE06 single point with a search for lower states in our DFT code (274 atoms): 40 s on one H100.", "HSE06 single point with a search for lower states in our DFT code, 2 runs (274 atoms): 36 s each on one H200.", "HISS single point with a search for lower states in our DFT code, 2 runs (274 atoms): 56 to 75 s each on one H100.", "HISS single point with a search for lower states in our DFT code (273 atoms): 625 s on 32 vCPUs (AMD EPYC).", "HISS single point with a search for lower states in our DFT code (274 atoms): 65 s on one H200.", "r²SCAN displacements of hydrogen in our DFT code, 3 runs (274 atoms): 166 to 229 s each on 16 vCPUs (AMD EPYC)."]}